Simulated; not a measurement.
{"formula": "SiC", "crystal": "3C-SiC", "space_group": "F-43m", "property": "how much a point defect lowers the lattice thermal conductivity", "of": {"defect": "I on C's site", "site": "4c (0.25, 0.25, 0.25)", "charge": 3, "unpaired_electrons": 0, "guest's_distance_from_that_site_in_r²SCAN_Å": 0.0, "masses_amu": {"I": 126.9, "C": 12.0}, "1e20_per_cm3_as_percent_of_the_atoms": 0.1}, "series": ["Defects on C's site in 3C-SiC, at a charge of +3, as scatterers of heat", "I on C's site in 3C-SiC, at each charge, as a scatterer of heat", "I on C's site in different crystals, at a charge of +3, as a scatterer of heat"], "method": {"programs": "VASP 6.6.1 for the forces, phono3py 4.13 for three-phonon scattering and the Boltzmann equation, FourPhonon 1.3 for four-phonon scattering, and our own scripts for the sum over the three lowest branches, isotope scattering (by Tamura's formula), relaxations, force constants and T-matrix", "steps": ["The defect's spin and starting structure were taken from a separate search of ours in VASP, among several structures. By that search's energies in r²SCAN, set against HSE06's band edges, this is its stable charge for Fermi levels from 0 to 1.42 eV above the valence-band top, in a gap of 2.23 eV.", "It was relaxed in r²SCAN in supercells of 64 and 216 sites, and from r²SCAN's structure in HSE06 and in PBEsol in 64, each at that method's own lattice constants, in a uniform background charge. Since one k-point can distort a defect in the small supercell, r²SCAN relaxed it there with 4 symmetric ones, and the force that one alone then leaves was taken out of the other two methods' relaxations. Its distances and stretching constants are given for the large supercell in r²SCAN, and for the small one in the other two.", "In each of those, force constants were calculated for the guest and its first neighbours, and for any far-moved or spin-bearing atoms and their neighbours, by moves of ±0.02 Å, with symmetry used for equivalent atoms. HSE06 and PBEsol take the change from the small supercell to the large one from r²SCAN. Further out, to about 8 Å, the change in the force constants comes from the defect's strain and the pure crystal's third-order constants.", "Each phonon's rate of scattering is the T-matrix's, which holds to all orders for one defect in an endless crystal (after Mingo and others, 2010). It's averaged over the defect's orientations, multiplied by the concentration, and added to the phonon's other rates. A rate that is given for a frequency is a weighted mean over the phonons within about 12% of it, each scaled to it as the fourth power (or within about 20% and as the square, for the pure crystal's). So near a sharp resonance it can be far from the rate at that very frequency. Mass and bonds interfere, so their separate parts don't add up to the whole. A resonance here is a frequency at which one scattering channel's phase shift rises through an odd multiple of π/2, where that channel scatters as strongly as it can. It may be sharp or very broad, and is counted only if the shift goes on by at least 0.1π before it falls back. The shifts are found with the crystal's spectrum smoothed over about 0.2% of its highest frequency, so a resonance that needs a sharper feature of that spectrum, such as a flat band's edge, isn't counted. In 200 tests on coarser grids of frequencies and wavevectors, 96% gave the same result within 3%. In the others the lowest resonance moved by up to 60%, or was found on only one grid.", "The pure crystal was relaxed in each method, at 0 K and with no thermal expansion. HSE06's was relaxed in r²SCAN with the hybrid's change in the forces and stress added, as found in a supercell of 64 atoms.", "Its harmonic force constants come from moving each atom by ±0.02 Å, in r²SCAN in a supercell of 216 atoms. HSE06's and PBEsol's are those, plus the method's own difference from r²SCAN in 64 atoms. Each supercell has one k-point, away from Γ, and a cutoff of 420 eV. The dipoles' long-range part has VASP's Born charges in PBEsol, and the electronic permittivity in r²SCAN from our DFT code. It's multiplied by 1.02 in HSE06 and 0.92 in PBEsol, as fitted to their distant force constants.", "Its third- and fourth-order constants were fitted to the forces in small, randomly shaken supercells, in r²SCAN and in PBEsol. HSE06 has no fit of its own. It takes r²SCAN's, with the third order multiplied by 1.02, the ratio of the two methods' cubic forces in one shaken supercell.", "The conductivity is the lattice's alone, with three-phonon, four-phonon and natural isotope scattering, and is a mean over directions unless one is named. Relaxation times were summed over a mesh of 29,791 wavevectors, except in the three lowest branches, which our own script summed over 6,000 distinct ones that crowd towards Γ. There the three- and four-phonon rates are interpolated, with the three-phonon ones near Γ calculated on meshes two and four times as fine. For longer waves than were calculated, both are taken to fall as the square of the frequency. What the full solution of the Boltzmann equation adds to the relaxation times' result was taken from a mesh of 9,261 wavevectors, and the tunnelling between branches was added."], "known_error": "This method missed our pass mark against measurements at 300 K. For 11 impurities that give few free carriers, r²SCAN's added thermal resistivity is typically off by a factor of 1.6, either way, where the mark was 1.5. The worst three are off by 2.5 to 3, and the conductivity itself typically by 22%. Of 21 pairs of their samples that differ clearly, 15 are in the right order. A twelfth impurity gave no result. It's much worse for dopants that give free carriers. For five in Si, 3C-SiC and GaN, the measured added resistivity is typically four times r²SCAN's, and can be far more, probably because the carriers' own scattering is left out. So these values aren't those of a crystal with that many free carriers. The change in the force constants is cut off beyond the nearest atoms, in every method alike. Against r²SCAN's own forces for a frozen sound wave, on ten dopants, that put the bonds' part of the scattering off by about 10% in the middle of the acoustic band, and by a typical factor of 1.5 (2.7 at worst) at the lowest frequencies tested, either way. Against published calculations of 12 defects, r²SCAN's added resistivity is within 40% for nine. For three shallow dopants it's about two to four times smaller than theirs, which we haven't explained."}, "results": {"r²SCAN": {"mean_conductivity_at_300_K_without_free_carriers_W_per_m_K": {"pure": 477, "1e17 per cm³": 471, "1e18 per cm³": 440, "1e19 per cm³": 336, "1e20 per cm³": 151, "1e21 per cm³": 38.8}, "defects_per_cm3_that_lower_it_by": {"a tenth": 1.5e+18, "half": 3.4e+19}, "with_1e20_defects_per_cm3": {"fall_at_300_K_percent": 68, "added_thermal_resistivity_at_300_K_m_K_per_kW": 4.5, "conductivity_at_300_K_with_part_of_the_scattering_W_per_m_K": {"the change of mass alone": 168, "the change of the bonds alone": 271}, "other_conductivities_W_per_m_K": {"at 200 K": {"pure": 921, "with_defects": 191}, "at 400 K": {"pure": 317, "with_defects": 126}, "at 600 K": {"pure": 190, "with_defects": 95.9}, "with boundaries that limit free paths to 20 nm, at 300 K": {"pure": 37.9, "with_defects": 27.8}, "with boundaries that limit free paths to 100 nm, at 300 K": {"pure": 115, "with_defects": 56.6}, "with boundaries that limit free paths to 1000 nm, at 300 K": {"pure": 282, "with_defects": 85.9}}, "below_which_half_of_the_heat_is_carried_by_relaxation_times_at_300_K": {"frequency_THz": {"pure": 5.7}, "free_path_nm": {"pure": 470}}, "mean_scattering_rates_of_phonons_at_300_K_per_ns": {"2 THz": {"by_the_defects": 1.9, "by_their_mass_alone": 1.5, "by_their_bonds_alone": 0.11, "in_the_pure_crystal": 1.9}, "3 THz": {"by_the_defects": 28, "by_their_mass_alone": 13, "by_their_bonds_alone": 0.62, "in_the_pure_crystal": 9.2}, "4 THz": {"by_the_defects": 740, "by_their_mass_alone": 110, "in_the_pure_crystal": 8.1}, "6 THz": {"by_the_defects": 83, "by_their_mass_alone": 270, "by_their_bonds_alone": 27, "in_the_pure_crystal": 25}, "8 THz": {"by_the_defects": 130, "by_their_mass_alone": 79, "by_their_bonds_alone": 190, "in_the_pure_crystal": 28}, "12 THz": {"by_the_defects": 150, "by_their_mass_alone": 75, "by_their_bonds_alone": 110, "in_the_pure_crystal": 100}}}, "lowest_resonance": {"frequency_THz": 4.1}, "the_guest's_neighbours": [{"to": "4 Si", "stretching_constant_eV_per_Å2": 10.0}], "C's_neighbours_in_the_pure_crystal": [{"to": "4 Si", "distance_Å": 1.89, "stretching_constant_eV_per_Å2": 10.0}], "principal_stiffnesses_against_moving_that_atom_alone_eV_per_Å2": {"I": [20.8, 20.8, 20.8], "C in the pure crystal": [25.4, 25.4, 25.4]}}, "HSE06": {"mean_conductivity_at_300_K_without_free_carriers_W_per_m_K": {"pure": 517, "1e17 per cm³": 510, "1e18 per cm³": 475, "1e19 per cm³": 356, "1e20 per cm³": 154, "1e21 per cm³": 39.5}, "defects_per_cm3_that_lower_it_by": {"a tenth": 1.3e+18, "half": 3.1e+19}, "with_1e20_defects_per_cm3": {"fall_at_300_K_percent": 70, "added_thermal_resistivity_at_300_K_m_K_per_kW": 4.6, "conductivity_at_300_K_with_part_of_the_scattering_W_per_m_K": {"the change of mass alone": 174, "the change of the bonds alone": 280}, "other_conductivities_W_per_m_K": {"at 200 K": {"pure": 986, "with_defects": 194}, "at 400 K": {"pure": 344, "with_defects": 130}, "at 600 K": {"pure": 207, "with_defects": 99.7}, "with boundaries that limit free paths to 20 nm, at 300 K": {"pure": 39.1, "with_defects": 28.4}, "with boundaries that limit free paths to 100 nm, at 300 K": {"pure": 121, "with_defects": 58.2}, "with boundaries that limit free paths to 1000 nm, at 300 K": {"pure": 305, "with_defects": 88.4}}, "below_which_half_of_the_heat_is_carried_by_relaxation_times_at_300_K": {"frequency_THz": {"pure": 5.8}, "free_path_nm": {"pure": 510}}, "mean_scattering_rates_of_phonons_at_300_K_per_ns": {"2 THz": {"by_the_defects": 2.0, "by_their_mass_alone": 1.5, "by_their_bonds_alone": 0.12, "in_the_pure_crystal": 1.9}, "3 THz": {"by_the_defects": 30, "by_their_mass_alone": 13, "by_their_bonds_alone": 0.68, "in_the_pure_crystal": 8.5}, "4 THz": {"by_the_defects": 770, "by_their_mass_alone": 110, "by_their_bonds_alone": 2.6, "in_the_pure_crystal": 7.4}, "6 THz": {"by_the_defects": 81, "by_their_mass_alone": 270, "by_their_bonds_alone": 34, "in_the_pure_crystal": 22}, "8 THz": {"by_the_defects": 130, "by_their_mass_alone": 80, "by_their_bonds_alone": 200, "in_the_pure_crystal": 28}, "12 THz": {"by_the_defects": 150, "by_their_mass_alone": 73, "by_their_bonds_alone": 110, "in_the_pure_crystal": 91}}}, "lowest_resonance": {"frequency_THz": 4.0}, "the_guest's_neighbours": [{"to": "4 Si"}], "C's_neighbours_in_the_pure_crystal": [{"to": "4 Si", "distance_Å": 1.88, "stretching_constant_eV_per_Å2": 10.5}], "principal_stiffnesses_against_moving_that_atom_alone_eV_per_Å2": {"I": [20.8, 20.8, 20.8], "C in the pure crystal": [26.1, 26.1, 26.1]}}, "PBEsol": {"mean_conductivity_at_300_K_without_free_carriers_W_per_m_K": {"pure": 463, "1e17 per cm³": 457, "1e18 per cm³": 426, "1e19 per cm³": 323, "1e20 per cm³": 141, "1e21 per cm³": 36.8}, "defects_per_cm3_that_lower_it_by": {"a tenth": 1.4e+18, "half": 3.2e+19}, "with_1e20_defects_per_cm3": {"fall_at_300_K_percent": 69, "added_thermal_resistivity_at_300_K_m_K_per_kW": 4.9, "conductivity_at_300_K_with_part_of_the_scattering_W_per_m_K": {"the change of mass alone": 159, "the change of the bonds alone": 250}, "other_conductivities_W_per_m_K": {"at 200 K": {"pure": 892, "with_defects": 180}, "at 400 K": {"pure": 306, "with_defects": 118}, "at 600 K": {"pure": 182, "with_defects": 89.6}, "with boundaries that limit free paths to 20 nm, at 300 K": {"pure": 37.5, "with_defects": 27.4}, "with boundaries that limit free paths to 100 nm, at 300 K": {"pure": 113, "with_defects": 55.7}, "with boundaries that limit free paths to 1000 nm, at 300 K": {"pure": 279, "with_defects": 84.1}}, "below_which_half_of_the_heat_is_carried_by_relaxation_times_at_300_K": {"frequency_THz": {"pure": 5.5}, "free_path_nm": {"pure": 510}}, "mean_scattering_rates_of_phonons_at_300_K_per_ns": {"2 THz": {"by_the_defects": 2.6, "by_their_mass_alone": 1.8, "by_their_bonds_alone": 0.14, "in_the_pure_crystal": 2.6}, "3 THz": {"by_the_defects": 58, "by_their_mass_alone": 16, "by_their_bonds_alone": 0.82, "in_the_pure_crystal": 8.7}, "4 THz": {"by_the_defects": 590, "by_their_mass_alone": 170, "by_their_bonds_alone": 3.3, "in_the_pure_crystal": 7.2}, "6 THz": {"by_the_defects": 71, "by_their_mass_alone": 190, "by_their_bonds_alone": 79, "in_the_pure_crystal": 25}, "8 THz": {"by_the_defects": 140, "by_their_mass_alone": 74, "by_their_bonds_alone": 170, "in_the_pure_crystal": 32}, "12 THz": {"by_the_defects": 150, "by_their_mass_alone": 88, "by_their_bonds_alone": 92, "in_the_pure_crystal": 100}}}, "lowest_resonance": {"frequency_THz": 3.7}, "the_guest's_neighbours": [{"to": "4 Si"}], "C's_neighbours_in_the_pure_crystal": [{"to": "4 Si", "distance_Å": 1.89, "stretching_constant_eV_per_Å2": 10.1}], "principal_stiffnesses_against_moving_that_atom_alone_eV_per_Å2": {"I": [19.0, 19.0, 19.0], "C in the pure crystal": [24.3, 24.3, 24.3]}}}, "structure": {"host": {"cell_in_Å": {"r²SCAN": {"a": 4.354}, "HSE06": {"a": 4.344}, "PBEsol": {"a": 4.358}}, "sites_in_r²SCAN": [["Si", "4a", 0.0, 0.0, 0.0], ["C", "4c", 0.25, 0.25, 0.25]], "starting_structure": "a measured one from the Crystallography Open Database"}, "the_guest's_place_in_r²SCAN_as_fractions_of_the_cell": [0.25, 0.25, 0.25], "nearby_atoms_in_r²SCAN_in_Å_from_the_guest_with_x_along_a_and_y_in_the_plane_of_a_and_b": [["I", 0.0, 0.0, 0.0], ["Si", -1.39, -1.39, -1.38], ["Si", 1.39, 1.39, -1.39], ["Si", 1.38, -1.39, 1.39], ["Si", -1.39, 1.38, 1.39], ["C", 2.23, 2.23, 0.0], ["C", -2.23, 0.0, -2.23], ["C", 0.0, 2.23, -2.23], ["C", 2.23, 0.0, 2.23], ["C", 2.23, -2.23, 0.0], ["C", 0.0, -2.23, -2.23], ["C", 2.23, 0.0, -2.23], ["C", -2.23, 2.23, 0.0], ["C", 0.0, 2.23, 2.23], ["C", -2.23, -2.23, 0.0], ["C", 0.0, -2.23, 2.23], ["C", -2.23, 0.0, 2.23]]}, "notes": {"on all the methods": ["These values are for this defect alone, spread at random, with no clusters or precipitates. The higher concentrations may be far more than the crystal can dissolve.", "A charged defect comes with free carriers or with other defects that balance its charge, and their own scattering is left out, as is any heat that carriers conduct. For a shallow dopant, the free carriers can scatter more than the dopant does.", "The charge's pull on the ions is included only within the supercell. In 16 tests in r²SCAN, carrying it on to 11 Å by Coulomb's law typically raised the added resistivity by about 10% (from −4 to +21%), so it's probably a little low here, unless other charges screen that pull. The rates at the lowest frequencies typically rose by half, and at most nearly threefold, while some others fell. In 56 more tests it moved the lowest resonance by over 10% in about a tenth, and at most by a factor of two.", "Spin–orbit coupling is left out.", "In r²SCAN, the added resistivity at 1e20 per cm³ changes by 7.4% without the finest mesh of wavevectors, by relaxation times.", "In the small supercell, one k-point leaves a force of up to 0.12 eV/Å in r²SCAN on the structure that was relaxed with several. So the defect feels its periodic images strongly there, and the other methods' differences from r²SCAN are less sure.", "The pure crystal's own force constants and scattering rates were calculated once beforehand, in 93 core-hours, which the runs below leave out.", "VASP prints its BRMIX warning once in a charged cell's first, rough run, since that starts from neutral atoms' density. That one is harmless."]}, "run_times": ["r²SCAN relaxation in VASP, 2 runs (64 to 216 atoms): 304 to 604 s each on 32 vCPUs (AMD EPYC).", "r²SCAN relaxation in VASP (64 atoms): 33 s on 16 vCPUs (AMD EPYC).", "r²SCAN force constants in VASP (64 atoms): 325 s on 16 vCPUs (AMD EPYC).", "the change in the force constants, and the supercell's stability, 4 runs: 1 to 2 s each on 4 vCPUs (AMD EPYC, Intel Xeon).", "r²SCAN force constants in VASP, 3 runs (216 atoms): 866 to 1,435 s each on 32 vCPUs (AMD EPYC, Intel Xeon).", "the T-matrix, and the Boltzmann equation in phono3py, 3 runs: 322 to 363 s each on 16 vCPUs (AMD EPYC, Intel Xeon).", "the scattering's phase shifts, for any resonances, 3 runs: 78 to 98 s each on 16 vCPUs (AMD EPYC).", "HSE06 relaxation in VASP (64 atoms): 164 s on 16 vCPUs (AMD EPYC).", "HSE06 force constants in VASP (64 atoms): 843 s on 16 vCPUs (AMD EPYC).", "PBEsol relaxation in VASP (64 atoms): 50 s on 16 vCPUs (AMD EPYC).", "PBEsol force constants in VASP (64 atoms): 142 s on 16 vCPUs (AMD EPYC)."]}